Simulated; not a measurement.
{"formula": "BaYAuTe3", "space_group": "Cmcm", "property": "electronic permittivity and Born charges", "method": {"name": "HSE06 perturbation theory, with the ions held, on the structure from r²SCAN+rVV10", "program": "dft", "known_error": "In our tests of HSE06 on 19 crystals without moments, the electronic permittivity was typically 2% from the measured one, and at worst 35% too low."}, "notes": ["The structure's stability wasn't tested in HSE06.", "The values leave out spin–orbit coupling.", "The remaining notes are on the crystal's structure and ground state.", "Without spin–orbit coupling, a narrow gap in r²SCAN+rVV10 of a compound of Sb, Te, Hg or Tl can be too wide as well as too narrow.", "With spin–orbit coupling a gap in r²SCAN+rVV10 is usually too narrow, so it needn't be nearer the real one than the gap without."], "caution": "Some of these results are doubtful; see the notes after them.", "values": {"electronic_permittivity": null, "refractive_index": null, "principal_refractive_indices": null, "birefringence": null, "reflectance_below_the_gap": null, "electronic_polarisability_Å3_per_formula_unit": null, "electronic_permittivity_tensor": null, "born_charges_e": null}, "structure": {"cell": {"a": 4.456, "b": 14.927, "c": 11.406}, "sites": [["Ba", "4c", 0, 0.2424, 0.25], ["Y", "4a", 0, 0, 0], ["Au", "4c", 0, 0.5359, 0.25], ["Te", "4c", 0, 0.9213, 0.25], ["Te", "8f", 0, 0.3597, 0.5506]], "relaxed_in": "r²SCAN+rVV10", "starting_structure": "a calculated one from the Alexandria database"}, "ground_state": {"method": "r²SCAN+rVV10", "program": "dft", "energy_above_hull_meV_per_atom": 0, "magnetic_order": "none"}, "notes_on_the_results": {"notes": ["Those differ slightly, which adds to the error of any difference between the runs, and can by itself fail a check.", "The numbers that follow are only as calculated, and are too unsure to count as results. The response to a field didn't converge with the k-points of our usual mesh, and no finer one was run.", "Electronic permittivity ε∞, with the ions held: 8.33 along a, 7.42 along b and 8.35 along c, with a mean of 8.03. Well below the gap and above the vibrations, the mean gives a refractive index of 2.835, and the birefringence is 0.164.", "Born charges in e, as means over directions: Ba +3.07 (principal values +2.71, +2.82 and +3.68), Y +3.74 (principal values +2.30, +4.34 and +4.59), Au +0.75, Te1 −2.60 (principal values −3.17, −2.38 and −2.26), Te2 −2.48 (principal values −2.77, −2.55 and −2.11).", "Where the gap without exact exchange is narrow or closed, as it is here, HSE06's electronic permittivity can be far off."]}, "run_times": {"this_property": ["HSE06 single point (12 atoms, 24 k-points): 42 s on 16 vCPUs (Intel Xeon).", "HSE06 DFPT permittivity and Born charges with their ground state (12 atoms, 24 k-points): 34 min on 32 vCPUs (Intel Xeon).", "r²SCAN DFPT permittivity and Born charges with their ground state (12 atoms, 24 k-points): 2.4 min on 16 vCPUs (Intel Xeon).", "r²SCAN DFPT permittivity and Born charges with their ground state (12 atoms, 81 k-points, further k-points of its own for the field's response): 64 s on 16 vCPUs (AMD EPYC).", "Together these used 19 vCPU-hours."]}}